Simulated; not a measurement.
{"defect": "interstitial H", "place": "8.4 Å into the Si from interface 1, Si(001) under Si₂N₂O", "stack": "Si₂N₂O on Si(001)", "series": ["interstitial H in a stack of Si₂N₂O on Si(001), by its depth at interface 1, Si(001) under Si₂N₂O"], "model": "The clean cell has 244 atoms and is 11.5 × 11.5 Å in the plane. It repeats 18 Å of Si and 10 Å of amorphous Si₂N₂O, with no vacuum. In the plane the Si has r²SCAN's lattice constant (a = 5.444 Å). The film is one small, fully bonded network of about 2.9 g/cm³, which stands in for the glass. The channel's atoms with one, two and three bonds to O or N number 2, 6 and 1 at interface 1, and 2, 6 and 1 at interface 2. The cell is one of 48 networks that were annealed by switching bonds under a model of springs, with eight H atoms on chosen sorts of site. The learned potential PET-MAD relaxed the lowest, and r²SCAN chose among eight for a low energy, a clean gap, a small field in the channel and a usual density. The first choice broke bonds as it aged, and this is a later one. The cell was aged until 47 anneals and pushes with PET-MAD proposed nothing that r²SCAN put 0.01 eV lower. r²SCAN then relaxed its atoms and its period. A real interface has many local structures, and this is only one.", "method": "Plane-wave PAW DFT in our DFT code, with waves that fade out about a cutoff of 510 eV and end at 561, the one k-point (¼, ¼, ¼) and 0.01 eV of Gaussian smearing. The meta-GGA r²SCAN and the screened hybrid HSE06 each relaxed all the atoms, at a fixed lattice. The learned potential PET-MAD, which knows no charge, relaxed 60 starts near this site and proposed 22 forms. Rough neutral single points, and then the relaxed states' orbitals, suggested which charges could be stable with the Fermi level between about -0.3 and 1.4 eV on HSE06's scale below. No charge past ±4 was tried, nor past ±2 in a cell that differs from the clean one only by an O atom or an added H. r²SCAN relaxed the likeliest forms, and some that were built by rule, with the charge +1, 0 or −1. In each charge that it held, it also relaxed any new form among the lowest two that another learned potential found from those forms and 32 or more distortions. That search had two rounds, whose starts and forms are counted together, repeats included. The second had more and other distortions, and handed up to twice as many forms to r²SCAN. HSE06 relaxed the lowest of them and further starts, with the charge +1, 0 or −1. Each charge's lowest state was then solved again, in every functional, with a free spin and a search for lower electronic states. A charge counts only if it stays at the defect. Its periodic images are removed by this study's own solution of Komsa and Pasquarello's model, with a Gaussian charge and a fitted dipole between layers of calculated permittivity, lined up at the far atoms. As a check, HSE06 relaxed each state again in a cell of twice the area, without that search. A layer's band edges are calculated apart, in the same functional on a k-mesh, and lined up by the potential at its inner atoms. They are the bulk material's, and lack a thin layer's confinement, though a monolayer's are those of the lone sheet. A crystal's have r²SCAN's shift from spin–orbit coupling, which nothing else has, and a glass's lie in the tails of its bands. No energy has vibrations or temperature.", "known_errors": "Against 10 measured levels of dangling bonds at Si and SiC under SiO₂, HSE06 was 0.58 eV off on average (28% of the gap). That failed our check, as it did no better between like cases than predicting no change. On Si its +1/0 levels were on average 0.31 eV too low (28%), and its 0/−1 levels 0.13 eV too high (12%). On SiC those of a C adatom over a second-layer C, which may not be the measured centre, were 2.01 eV too high (62%). Against 46 measured levels of main-group defects in bulk crystals, placed in the middle of such stacks' channels, HSE06 gave a value for 43, and was 0.13 eV off on average (7% of the gap). That missed our marks, but beat predicting no change between like cases. Against 24 measured levels of transition metals placed likewise, HSE06 was 0.18 eV off on average (13% of the gap). That passed our check. Against 9 measured levels in insulators, which are less surely assigned, HSE06 gave a value for 7, and was 0.54 eV off on average (8% of the insulator's calculated gap), mostly too low. That missed our marks, but beat predicting no change between like cases. Against 36 measured valence offsets at insulators, HSE06 was 0.73 eV off on average (36% of their size), mostly too low. That missed our marks, but beat predicting no change between like cases. HSE06's isotropic hyperfine couplings were a median of 22% from 9 measured ones. That missed our marks, but beat predicting no change between like cases. A 4×4 k-mesh moved r²SCAN's formation energies of seven defects by up to 0.03 eV (about 1%) in a stack on Si that is 12 Å wide, and a Si vacancy's by 0.18 eV (about 5%) in one of 11 Å. The search for forms had one round unless the method says two, and it can miss a lower one, above all in a glass. After one round, a harder search put some charge over 0.1 eV lower in r²SCAN in 18 of 70 random defects, by 0.55 eV on average (19% of those formation energies) and up to 1.3. After two, a third round did so in 8 of 50 others, by 0.47 eV on average (23% of those formation energies) and up to 1.0. A state with fewer than two unpaired electrons had our DFT code's light search for lower electronic states, and its standard one lowered none of 180 such states. In 139 defects, VASP's r²SCAN levels on the same structures differed by 0.02 eV on average (0.8% of the first layer's HSE06 gap).", "conventions": "Edges, levels and orbitals count from each functional's own valence edge of Si, where that layer comes nearest to the defect. A formation energy has the Fermi level there, and exchanges atoms with H₂ molecules. Atoms keep their numbers in the clean stack. The near atoms' places count from the defect's centre, with z across the layers. Each is at its periodic image nearest that, so a bond may cross the cell's edge. An IAO charge is an atom's charge in our DFT code's intrinsic atomic orbitals. A distortion includes any shift of whole layers against each other, which so small a cell can exaggerate.", "band_edges_eV": {"HSE06": {"Si": {"valence": 0.0, "conduction": 1.13}, "amorphous Si₂N₂O": {"valence": -1.47, "conduction": 3.53}}, "HISS": {"Si": {"valence": 0.0, "conduction": 1.41}, "amorphous Si₂N₂O": {"valence": -1.77, "conduction": 4.12}}, "TASK": {"Si": {"valence": 0.0, "conduction": 1.0}, "amorphous Si₂N₂O": {"valence": -1.37, "conduction": 3.93}}, "r²SCAN": {"Si": {"valence": 0.0, "conduction": 0.76}, "amorphous Si₂N₂O": {"valence": -1.11, "conduction": 2.96}}, "G₀W₀ from HSE06, in the bulk crystal, on HSE06's scale, with no like correction to the defect's levels": {"known_error": "G₀W₀'s edges aren't shown to be better than the hybrids'. It has no vertex terms or vibrations, its gap of Si is 1.41 eV, or 26% over the 1.12 measured at room temperature, and a start from r²SCAN made seven crystals' gaps 6 to 15% narrower.", "Si": {"valence": -0.55, "conduction": 0.86}}}, "lowest held charges as the Fermi level rises through the gap of Si": {"HSE06": ["+1", "−1"], "HISS": ["+1", "−1"], "TASK": ["+1", "−1"], "r²SCAN": ["+1", "−1"]}, "charge_transition_levels": [{"charges": "+1/0", "eV": {"HSE06": 0.98, "HISS": 1.24, "TASK": 0.76, "r²SCAN": 0.66}, "against Si": {"in the gap": ["HSE06", "HISS", "TASK", "r²SCAN"]}, "in_HSE06": {"both_charges_can_be_the_lowest": false, "mass_weighted_distortion_angstrom_root_u": 0.9, "from the edges of Si, eV": {"over_valence": 0.98, "under_conduction": 0.15}, "from the edges of amorphous Si₂N₂O, eV": {"over_valence": 2.45, "under_conduction": 2.56}, "at the fixed atoms of charge 0": {"vertical_level_eV": 0.9, "relaxation_energy_eV": 0.07}, "eV in a cell of twice the area": 0.96}}, {"charges": "+1/−1", "eV": {"HSE06": 0.84, "HISS": 1.11, "TASK": 0.66, "r²SCAN": 0.6}, "against Si": {"in the gap": ["HSE06", "HISS", "TASK", "r²SCAN"]}, "in_HSE06": {"both_charges_can_be_the_lowest": true, "mass_weighted_distortion_angstrom_root_u": 4.7, "note": "The two charges differ in their bonds, so the distortion and any relaxation energy include that rebonding, which may have a barrier.", "from the edges of Si, eV": {"over_valence": 0.84, "under_conduction": 0.29}, "from the edges of amorphous Si₂N₂O, eV": {"over_valence": 2.31, "under_conduction": 2.7}, "eV in a cell of twice the area": 0.82}}, {"charges": "0/−1", "eV": {"HSE06": 0.69, "HISS": 0.99, "TASK": 0.57, "r²SCAN": 0.54}, "against Si": {"in the gap": ["HSE06", "HISS", "TASK", "r²SCAN"]}, "in_HSE06": {"both_charges_can_be_the_lowest": false, "mass_weighted_distortion_angstrom_root_u": 5.0, "note": "The two charges differ in their bonds, so the distortion and any relaxation energy include that rebonding, which may have a barrier.", "from the edges of Si, eV": {"over_valence": 0.69, "under_conduction": 0.43}, "from the edges of amorphous Si₂N₂O, eV": {"over_valence": 2.17, "under_conduction": 2.84}, "at the fixed atoms of charge −1": {"vertical_level_eV": 0.39, "relaxation_energy_eV": 0.31}, "eV in a cell of twice the area": 0.68}}], "U = E(q+1) + E(q−1) − 2E(q), in eV, by q": {"0": {"HSE06": -0.28, "HISS": -0.24, "TASK": -0.19, "r²SCAN": -0.12}}, "charge_states": [{"charge": "+1", "formation_energy_eV": {"HSE06": 0.81, "HISS": 0.62, "r²SCAN": 1.02}, "in_HSE06": {"net_spin_moment_mu_B": 0, "atoms": [{"atom": "H245", "bonds_angstrom": {"Si55": 1.596, "Si67": 1.602}, "bond_angles_degrees": [158.7], "iao_charge": -0.12}, {"atom": "Si55", "bonds_angstrom": {"H245": 1.596, "Si46": 2.333, "Si65": 2.337, "Si52": 2.345}, "bond_angles_degrees": [93.5, 103.3, 107.8, 115.3, 115.4, 117.4], "iao_charge": 0.22, "iao_charge_in_the_clean_stack": 0.0}, {"atom": "Si67", "bonds_angstrom": {"H245": 1.602, "Si57": 2.316, "Si81": 2.335, "Si76": 2.345}, "bond_angles_degrees": [95.8, 98.5, 110.4, 115.2, 116.4, 116.6], "iao_charge": 0.22, "iao_charge_in_the_clean_stack": 0.0}], "new_bonds_angstrom": {"Si55–H245": 1.6, "Si67–H245": 1.6}, "broken_bonds_angstrom": {"Si55–Si67": 3.14}, "largest_move_of_a_host_atom_angstrom": {"within 5 Å": 0.39, "beyond": 0.05}, "included_correction_for_periodic_images_eV": 0.08, "near_atoms_angstrom": {"H245": [0.05, -0.11, 0.15], "Si67": [-0.03, 1.34, 0.82], "Si55": [-0.03, -1.24, -0.98], "Si81": [-2.0, 1.08, 2.03], "Si65": [0.0, -2.99, 0.57], "Si76": [1.97, 1.15, 2.03], "Si46": [1.95, -0.94, -2.17], "Si57": [-0.03, 2.98, -0.83], "Si52": [-2.05, -0.96, -2.14], "Si82": [1.89, -0.86, 3.19], "Si88": [-1.92, -0.96, 3.19], "Si74": [1.92, -2.85, 1.92], "Si80": [-1.95, -2.88, 1.86], "Si58": [3.83, -0.9, -0.74], "Si68": [3.84, 1.08, 0.59], "Si60": [-3.91, -0.9, -0.7], "Si45": [-1.98, 0.98, -3.46]}}, "change of HSE06's formation energy in a cell of twice the area, eV": -0.01, "higher_forms_without_the_electronic_search": {"r²SCAN": [{"eV_higher": 0.04, "net_spin_moment_mu_B": 0, "new_bonds_angstrom": {"Si65–H245": 1.59, "Si80–H245": 1.6}, "broken_bonds_angstrom": {"Si65–Si80": 3.05}}, {"eV_higher": 0.08, "net_spin_moment_mu_B": 0, "new_bonds_angstrom": {"Si76–H245": 1.6, "Si82–H245": 1.58}, "broken_bonds_angstrom": {"Si76–Si82": 2.94}}]}}, {"charge": "0", "formation_energy_eV": {"HSE06": 1.79, "HISS": 1.86, "r²SCAN": 1.68}, "in_HSE06": {"net_spin_moment_mu_B": 1, "atoms": [{"atom": "H245", "bonds_angstrom": {"Si67": 1.629, "Si55": 1.63}, "bond_angles_degrees": [172.8], "iao_charge": -0.11}, {"atom": "Si55", "bonds_angstrom": {"H245": 1.63, "Si65": 2.314, "Si46": 2.318, "Si52": 2.325}, "bond_angles_degrees": [98.4, 100.9, 103.2, 115.4, 115.9, 118.3], "iao_charge": 0.07, "iao_charge_in_the_clean_stack": 0.0}, {"atom": "Si67", "bonds_angstrom": {"H245": 1.629, "Si57": 2.303, "Si81": 2.317, "Si76": 2.32}, "bond_angles_degrees": [99.7, 100.0, 102.5, 115.6, 116.8, 117.4], "iao_charge": 0.07, "iao_charge_in_the_clean_stack": 0.0}], "new_bonds_angstrom": {"Si55–H245": 1.63, "Si67–H245": 1.63}, "broken_bonds_angstrom": {"Si55–Si67": 3.25}, "largest_move_of_a_host_atom_angstrom": {"within 5 Å": 0.44, "beyond": 0.08}, "hirshfeld_spins": {"Si55": 0.17, "Si67": 0.17, "Si56": 0.03, "Si64": 0.03}, "hyperfine_couplings_MHz": [{"atom": "Si55", "isotope": "Si-29", "isotropic": -117.5, "principal_values": [-171.9, -90.5, -90.1]}, {"atom": "Si67", "isotope": "Si-29", "isotropic": -111.8, "principal_values": [-166.5, -84.5, -84.3]}, {"atom": "H245", "isotope": "H-1", "isotropic": -45.2, "principal_values": [-58.1, -58.0, -19.6]}, {"atom": "Si56", "isotope": "Si-29", "isotropic": -45.2, "principal_values": [-47.3, -44.6, -43.8]}], "localised_orbitals": [{"eV": 0.96, "spin": "up", "filling": 1.0, "share_on_the_near_atoms": 0.54, "largest_shares": {"Si55": 0.14, "Si67": 0.14, "H245": 0.08, "Si56": 0.03}}], "included_correction_for_periodic_images_eV": 0.0, "near_atoms_angstrom": {"H245": [0.0, 0.0, 0.0], "Si67": [-0.02, 1.39, 0.85], "Si55": [-0.04, -1.27, -1.02], "Si65": [0.0, -2.97, 0.56], "Si81": [-2.0, 1.09, 2.03], "Si76": [1.97, 1.17, 2.03], "Si46": [1.94, -0.96, -2.18], "Si57": [-0.02, 2.99, -0.8], "Si52": [-2.04, -0.99, -2.16], "Si82": [1.9, -0.85, 3.18], "Si88": [-1.92, -0.95, 3.18], "Si74": [1.91, -2.84, 1.92], "Si80": [-1.95, -2.87, 1.86], "Si58": [3.82, -0.9, -0.75], "Si68": [3.83, 1.07, 0.6], "Si60": [-3.91, -0.9, -0.71], "Si45": [-1.98, 0.97, -3.44]}}, "change of HSE06's formation energy in a cell of twice the area, eV": -0.02, "higher_forms_without_the_electronic_search": {"HSE06": [{"eV_higher": 0.13, "net_spin_moment_mu_B": 1, "new_bonds_angstrom": {"Si88–H245": 1.63}}], "r²SCAN": [{"eV_higher": 0.05, "net_spin_moment_mu_B": 1, "new_bonds_angstrom": {"Si55–H245": 1.61, "Si65–H245": 1.63}, "broken_bonds_angstrom": {"Si55–Si65": 3.24}}, {"eV_higher": 0.11, "net_spin_moment_mu_B": 1, "new_bonds_angstrom": {"Si65–H245": 1.63, "Si74–H245": 1.61}, "broken_bonds_angstrom": {"Si65–Si74": 3.23}}, {"eV_higher": 0.17, "net_spin_moment_mu_B": 1, "new_bonds_angstrom": {"Si88–H245": 1.62}}, {"eV_higher": 0.2, "net_spin_moment_mu_B": 1, "new_bonds_angstrom": {"Si58–H245": 1.63}}, {"eV_higher": 0.24, "net_spin_moment_mu_B": 1, "new_bonds_angstrom": {"Si88–H245": 1.79}}, {"eV_higher": 0.27, "net_spin_moment_mu_B": 1, "new_bonds_angstrom": {"Si65–H245": 1.73}}]}}, {"charge": "−1", "formation_energy_eV": {"HSE06": 2.48, "HISS": 2.85, "r²SCAN": 2.21}, "in_HSE06": {"net_spin_moment_mu_B": 0, "atoms": [{"atom": "H245", "bonds_angstrom": {"Si58": 1.676}, "iao_charge": -0.24}], "new_bonds_angstrom": {"Si58–H245": 1.68}, "largest_move_of_a_host_atom_angstrom": {"within 5 Å": 0.36, "beyond": 0.06}, "localised_orbitals": [{"eV": 0.41, "spin": "both", "filling": 1.0, "share_on_the_near_atoms": 0.66, "largest_shares": {"Si48": 0.17, "H245": 0.17, "Si58": 0.08, "Si46": 0.05}}], "included_correction_for_periodic_images_eV": 0.07, "near_atoms_angstrom": {"Si67": [0.0, 1.02, 0.58], "Si55": [-0.03, -0.92, -0.77], "H245": [2.15, -0.88, 0.41], "Si81": [-1.93, 1.04, 1.94], "Si65": [0.02, -2.88, 0.54], "Si76": [1.92, 1.11, 1.95], "Si46": [1.84, -0.91, -2.19], "Si52": [-2.01, -0.94, -2.07], "Si57": [-0.02, 2.94, -0.78], "Si58": [3.52, -0.89, -0.55], "Si82": [1.91, -0.87, 3.17], "Si88": [-1.92, -0.95, 3.17], "Si80": [-1.93, -2.88, 1.85], "Si74": [1.93, -2.85, 1.92], "Si68": [3.86, 1.12, 0.62], "Si45": [-1.99, 0.98, -3.43], "Si60": [-3.96, -0.89, -0.75]}}, "change of HSE06's formation energy in a cell of twice the area, eV": -0.04, "higher_forms_without_the_electronic_search": {"r²SCAN": [{"eV_higher": 0.08, "net_spin_moment_mu_B": 0, "new_bonds_angstrom": {"Si88–H245": 1.7}}, {"eV_higher": 0.12, "net_spin_moment_mu_B": 0, "new_bonds_angstrom": {"Si80–H245": 1.73}}]}}], "agreement_of_the_functionals": {"formation_energies_of_one_sign": "3 of 3"}, "run_times": ["r²SCAN relaxation in our DFT code, 19 runs (244 to 245 atoms): 43 to 671 s each on 16 vCPUs (AMD EPYC, Intel Xeon, Intel Xeon 6975P-C).", "search of the defect's forms with the learned potential PET-MAD, 2 runs (245 atoms): 297 to 442 s each on 16 vCPUs (Intel Xeon).", "r²SCAN single point with a search for lower states in our DFT code (244 atoms): 87 s on 16 vCPUs (AMD EPYC).", "r²SCAN rough single points on the proposed forms in our DFT code, 4 runs (245 atoms): 85 to 182 s each on 16 vCPUs (AMD EPYC, Intel Xeon).", "relaxations with a learned potential, and not DFT, 6 runs (245 atoms): 5 to 9 s each on one shared H100.", "r²SCAN relaxation in our DFT code, 13 runs (245 atoms): 11 to 26 s each on one H100.", "r²SCAN single point with a search for lower states in our DFT code, 3 runs (245 atoms): 11 to 16 s each on one H100.", "HSE06 relaxation in our DFT code (244 atoms): 251 s on 16 vCPUs (AMD EPYC).", "HSE06 single point with a search for lower states in our DFT code, 3 runs (244 to 245 atoms): 364 to 491 s each on 32 vCPUs (AMD EPYC).", "HSE06 relaxation in our DFT code, 4 runs (245 atoms): 15 to 31 s each on one H100.", "HSE06 single point with a search for lower states in our DFT code, 3 runs (245 atoms): 37 to 44 s each on one H100.", "HISS single point with a search for lower states in our DFT code, 4 runs (244 to 245 atoms): 365 to 1,364 s each on 32 vCPUs (AMD EPYC, Intel Xeon).", "TASK single point with a search for lower states in our DFT code, 4 runs (244 to 245 atoms): 93 to 570 s each on 16 vCPUs (AMD EPYC, Intel Xeon).", "HSE06 relaxation in our DFT code (488 atoms): 35 s on one H200.", "HSE06 relaxation in our DFT code, 2 runs (489 atoms): 638 to 835 s each on 32 vCPUs (AMD EPYC).", "HSE06 relaxation in our DFT code (489 atoms): 1,137 s on 60 vCPUs (AMD EPYC)."]}